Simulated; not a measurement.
{"material": "amorphous Ga₀.₆Ta₀.₄O₁.₉ on Si", "family": "amorphous insulators on silicon, germanium and other cubic channels", "design": {"channel": "Si", "host": "Ga", "guest": "Ta", "share": 0.4, "nitrogen": 0}, "what": "one cell of amorphous Ga₀.₆Ta₀.₄O₁.₉", "formula": "Ga23Ta15O72", "method": "Quenched from the melt with the learned potential PET-MAD, which also gave the vibrations, and relaxed with its cell in r²SCAN (our DFT code). The gap with vibrations is from one snapshot, so its difference from the gap at rest is noisy. A gap is at Γ. It passes over one filled level for every 20 anions, and up to as many empty ones that are spread over fewer than ten atoms. The optical permittivity is from r²SCAN in VASP.", "check_against_measurements": {"summary": "This method failed its check, against internal photoemission from one group on 12 channels and photoemission from seven groups on silicon. Between channels, a change in the insulator's conduction edge over the channel's valence edge was 0.68 eV off (root mean square), where 0.5 was allowed and predicting no change gives 0.70. A change of insulator was 0.69 eV off for electrons, against 0.64, and 0.87 for holes, against 0.92. Without silica, both were about twice as far off as predicting no change. Against internal photoemission, the conduction edges of insulators other than silica lay 0.5 eV too low on silicon, on average, and 0.5 eV too high on germanium. Barriers for holes were 0.7 eV too high on average, and Al₂O₃'s and HfO₂'s on silicon 0.9 to 2.3 eV too high. Nine of the alloy channels weren't compared, SiGe among them. The channel's gap, which the barrier for electrons subtracts, is unchecked, as are the density, the permittivity and the bonds.", "properties": {}}, "caveats": ["By our own rule, a cell is partly crystallised if its cations' strongest Bragg peak is over half a perfect crystal's. Glassy ones have 0.15 to 0.4 of it, and some lie between.", "The hybrid's gaps of these glasses can miss those of real films by about 2 eV either way. Silica's is 9.9 eV against a measured 8.9 (Afanas'ev and Stesmans, 2000)."], "quench_ps": 14.4, "partly_crystallised": false, "density_g_cm3": 5.674, "optical_permittivity_zz": 3.346, "gap_ev": {"r2scan": 3.878, "hse06": 4.994, "dielectric_dependent_pbe0": 6.23, "dielectric_dependent_pbe0_with_vibrations": 6.151}, "cations": {"Ga": {"anions_around": 4.348, "median_bond_angstrom": 1.866}, "Ta": {"anions_around": 5.067, "median_bond_angstrom": 1.899}}, "largest_force_left_ev_angstrom": 0.043, "structure_from_learned_potential": {"lattice_angstrom": [[11.751, 0.0, 0.0], [0.0, 11.751, 0.0], [0.0, 0.0, 11.751]], "sites_fractional": [["Ga", 0.692, 0.9673, 0.7491], ["O", 0.1486, 0.4721, 0.4649], ["O", 0.1647, 0.5632, 0.7389], ["Ta", 0.0137, 0.4488, 0.381], ["O", 0.8076, 0.1536, 0.4094], ["Ta", 0.2765, 0.4687, 0.8089], ["O", 0.4649, 0.2166, 0.7437], ["O", 0.5087, 0.9628, 0.1151], ["O", 0.2592, 0.4705, 0.1111], ["O", 0.8566, 0.641, 0.0886], ["O", 0.8348, 0.3593, 0.8997], ["O", 0.429, 0.1101, 0.5202], ["O", 0.7194, 0.0344, 0.0935], ["Ta", 0.215, 0.9885, 0.8861], ["O", 0.1105, 0.7404, 0.4824], ["Ga", 0.7508, 0.8197, 0.5602], ["O", 0.3192, 0.5832, 0.9068], ["Ta", 0.595, 0.3983, 0.2037], ["O", 0.1172, 0.8615, 0.7051], ["O", 0.3678, 0.3541, 0.9268], ["Ta", 0.5756, 0.1069, 0.1159], ["O", 0.8319, 0.902, 0.4339], ["O", 0.0098, 0.5016, 0.9319], ["Ta", 0.8422, 0.4461, 0.5918], ["O", 0.0769, 0.5347, 0.257], ["Ga", 0.4329, 0.6149, 0.3171], ["O", 0.9318, 0.1138, 0.1987], ["Ga", 0.6503, 0.5569, 0.4298], ["O", 0.5497, 0.1527, 0.9693], ["Ta", 0.0093, 0.3454, 0.9027], ["O", 0.7094, 0.5265, 0.5684], ["O", 0.148, 0.1718, 0.5833], ["O", 0.481, 0.5079, 0.2184], ["Ga", 0.336, 0.3306, 0.0829], ["Ga", 0.0159, 0.1146, 0.0651], ["O", 0.4897, 0.2971, 0.1267], ["Ga", 0.6128, 0.8214, 0.3448], ["Ga", 0.4311, 0.59, 0.606], ["O", 0.9009, 0.0887, 0.9611], ["O", 0.3033, 0.6772, 0.5658], ["O", 0.1318, 0.0142, 0.0611], ["O", 0.7535, 0.1116, 0.8047], ["Ga", 0.745, 0.2671, 0.7988], ["O", 0.9053, 0.7796, 0.5963], ["O", 0.4895, 0.5701, 0.4581], ["Ta", 0.8144, 0.7067, 0.2274], ["Ga", 0.8315, 0.0379, 0.5119], ["O", 0.6476, 0.4053, 0.3539], ["O", 0.6584, 0.7348, 0.4654], ["O", 0.9424, 0.7396, 0.3125], ["Ga", 0.716, 0.4593, 0.9408], ["Ga", 0.0081, 0.2268, 0.6169], ["O", 0.7132, 0.9784, 0.5938], ["Ga", 0.2056, 0.8024, 0.5962], ["O", 0.9703, 0.2464, 0.7708], ["O", 0.6244, 0.3551, 0.8578], ["Ga", 0.968, 0.8283, 0.7319], ["O", 0.2584, 0.2208, 0.1536], ["O", 0.2958, 0.0323, 0.7498], ["O", 0.6897, 0.4552, 0.0918], ["O", 0.6924, 0.6016, 0.8828], ["Ta", 0.8354, 0.2121, 0.2691], ["Ga", 0.4942, 0.2735, 0.8862], ["O", 0.2776, 0.9317, 0.536], ["O", 0.1025, 0.6786, 0.0682], ["O", 0.519, 0.9362, 0.3912], ["O", 0.0794, 0.0534, 0.8389], ["O", 0.6941, 0.2331, 0.1916], ["Ta", 0.1731, 0.0449, 0.4908], ["Ga", 0.4135, 0.8475, 0.1704], ["O", 0.0361, 0.2673, 0.0344], ["O", 0.3249, 0.0584, 0.9784], ["O", 0.4993, 0.1353, 0.2696], ["O", 0.6959, 0.799, 0.7115], ["O", 0.2523, 0.1077, 0.372], ["Ga", 0.9291, 0.0843, 0.792], ["O", 0.7137, 0.8297, 0.226], ["Ga", 0.965, 0.7138, 0.0057], ["Ga", 0.2018, 0.6165, 0.4587], ["O", 0.3269, 0.9651, 0.2356], ["Ga", 0.9719, 0.8202, 0.4465], ["O", 0.3725, 0.4655, 0.6834], ["Ga", 0.0258, 0.5818, 0.7977], ["O", 0.9715, 0.7178, 0.8481], ["O", 0.2755, 0.6292, 0.3168], ["O", 0.3234, 0.727, 0.1125], ["O", 0.4908, 0.7614, 0.9275], ["Ta", 0.6073, 0.7215, 0.8249], ["O", 0.8993, 0.8556, 0.0449], ["O", 0.9039, 0.5337, 0.4481], ["Ta", 0.198, 0.6009, 0.1654], ["O", 0.9296, 0.0901, 0.623], ["O", 0.7765, 0.3173, 0.6552], ["O", 0.9649, 0.3416, 0.5201], ["O", 0.8737, 0.9326, 0.8043], ["Ta", 0.4155, 0.0501, 0.367], ["O", 0.2403, 0.8331, 0.9041], ["O", 0.5157, 0.6562, 0.7159], ["Ga", 0.3421, 0.728, 0.9525], ["O", 0.1578, 0.3559, 0.8354], ["O", 0.5331, 0.9813, 0.7333], ["Ga", 0.2656, 0.0714, 0.126], ["O", 0.0487, 0.9659, 0.4413], ["O", 0.9316, 0.3383, 0.2884], ["O", 0.4894, 0.7521, 0.2706], ["Ta", 0.8025, 0.9579, 0.9789], ["O", 0.7227, 0.6012, 0.2961], ["O", 0.6813, 0.8857, 0.901], ["Ta", 0.4287, 0.0808, 0.6799], ["O", 0.9195, 0.5147, 0.7062]]}, "structure_after_r2scan": {"lattice_angstrom": [[11.906, 0.059, -0.027], [0.059, 11.556, 0.052], [-0.027, 0.052, 11.636]], "sites_fractional": [["Ga", 0.6917, 0.9712, 0.7507], ["O", 0.1508, 0.4642, 0.4673], ["O", 0.1717, 0.5717, 0.7316], ["Ta", 0.0171, 0.4469, 0.3808], ["O", 0.8085, 0.1605, 0.411], ["Ta", 0.2786, 0.468, 0.8062], ["O", 0.4678, 0.2187, 0.7409], ["O", 0.5086, 0.9638, 0.1148], ["O", 0.2563, 0.4695, 0.1064], ["O", 0.8579, 0.6146, 0.0903], ["O", 0.8318, 0.3657, 0.9039], ["O", 0.4285, 0.1098, 0.5191], ["O", 0.7188, 0.0354, 0.0954], ["Ta", 0.2119, 0.9892, 0.8843], ["O", 0.1083, 0.7345, 0.4862], ["Ga", 0.7515, 0.8218, 0.5601], ["O", 0.3222, 0.5825, 0.9036], ["Ta", 0.5906, 0.3944, 0.2057], ["O", 0.1128, 0.8687, 0.7], ["O", 0.3627, 0.3496, 0.9213], ["Ta", 0.5748, 0.1085, 0.1127], ["O", 0.8334, 0.9047, 0.4332], ["O", 0.0101, 0.5145, 0.9336], ["Ta", 0.8484, 0.4457, 0.5914], ["O", 0.0818, 0.5355, 0.259], ["Ga", 0.4325, 0.6113, 0.32], ["O", 0.9308, 0.1149, 0.2011], ["Ga", 0.6568, 0.5654, 0.4294], ["O", 0.5515, 0.1469, 0.9614], ["Ta", 0.0044, 0.3528, 0.901], ["O", 0.721, 0.5347, 0.5679], ["O", 0.1488, 0.1715, 0.5846], ["O", 0.4689, 0.4965, 0.2226], ["Ga", 0.3356, 0.3302, 0.0814], ["Ga", 0.0145, 0.1123, 0.0675], ["O", 0.4899, 0.2932, 0.1148], ["Ga", 0.6153, 0.8208, 0.3382], ["Ga", 0.4339, 0.5915, 0.6063], ["O", 0.9003, 0.0772, 0.968], ["O", 0.3052, 0.6755, 0.5636], ["O", 0.1315, 0.013, 0.0627], ["O", 0.7544, 0.1163, 0.8055], ["Ga", 0.742, 0.2735, 0.8], ["O", 0.9046, 0.7786, 0.5968], ["O", 0.4959, 0.5708, 0.4604], ["Ta", 0.8212, 0.7124, 0.2161], ["Ga", 0.8323, 0.0415, 0.5131], ["O", 0.6495, 0.4113, 0.3537], ["O", 0.657, 0.7388, 0.4662], ["O", 0.9451, 0.7454, 0.3054], ["Ga", 0.7134, 0.4653, 0.9464], ["Ga", 0.0105, 0.2231, 0.6209], ["O", 0.7143, 0.984, 0.5943], ["Ga", 0.2039, 0.7977, 0.599], ["O", 0.9674, 0.2486, 0.7737], ["O", 0.6226, 0.3604, 0.8617], ["Ga", 0.9667, 0.8325, 0.7314], ["O", 0.2589, 0.2208, 0.1551], ["O", 0.2947, 0.0374, 0.7501], ["O", 0.6767, 0.4642, 0.096], ["O", 0.6901, 0.6089, 0.8862], ["Ta", 0.8336, 0.216, 0.2676], ["Ga", 0.4948, 0.2749, 0.8858], ["O", 0.2797, 0.9272, 0.5401], ["O", 0.1029, 0.6818, 0.0707], ["O", 0.5187, 0.9345, 0.3866], ["O", 0.0759, 0.0558, 0.8401], ["O", 0.6906, 0.2358, 0.1903], ["Ta", 0.1746, 0.0412, 0.4937], ["Ga", 0.4172, 0.8452, 0.1683], ["O", 0.0314, 0.2674, 0.0302], ["O", 0.3222, 0.0548, 0.9788], ["O", 0.4989, 0.1411, 0.2695], ["O", 0.695, 0.8004, 0.7113], ["O", 0.252, 0.1044, 0.3728], ["Ga", 0.9239, 0.0842, 0.7982], ["O", 0.7122, 0.8323, 0.2183], ["Ga", 0.9647, 0.6784, 0.0013], ["Ga", 0.2022, 0.6107, 0.4605], ["O", 0.3291, 0.9616, 0.2359], ["Ga", 0.9719, 0.8195, 0.4449], ["O", 0.3749, 0.4635, 0.682], ["Ga", 0.0343, 0.5856, 0.7887], ["O", 0.9741, 0.7182, 0.8457], ["O", 0.2774, 0.6284, 0.3196], ["O", 0.323, 0.7271, 0.1119], ["O", 0.4878, 0.7673, 0.9317], ["Ta", 0.6037, 0.729, 0.8267], ["O", 0.8826, 0.8308, 0.057], ["O", 0.9138, 0.538, 0.4504], ["Ta", 0.201, 0.6026, 0.1658], ["O", 0.9308, 0.0867, 0.6269], ["O", 0.7751, 0.3193, 0.6542], ["O", 0.9646, 0.3366, 0.5186], ["O", 0.8692, 0.9301, 0.8094], ["Ta", 0.4155, 0.0507, 0.3643], ["O", 0.2381, 0.8308, 0.8967], ["O", 0.5121, 0.6611, 0.7185], ["Ga", 0.3422, 0.729, 0.9508], ["O", 0.1504, 0.3653, 0.8326], ["O", 0.5335, 0.9788, 0.7339], ["Ga", 0.2643, 0.069, 0.1271], ["O", 0.0519, 0.9643, 0.4408], ["O", 0.927, 0.3436, 0.2851], ["O", 0.4946, 0.7453, 0.266], ["Ta", 0.8007, 0.9472, 0.9867], ["O", 0.7357, 0.6109, 0.2989], ["O", 0.6776, 0.8873, 0.9042], ["Ta", 0.4287, 0.0808, 0.6803], ["O", 0.9298, 0.5014, 0.7118]]}, "run_times": ["r²SCAN and HSE06 on the channel's crystal in our DFT code (8 atoms): 26 s on 16 vCPUs (Intel Xeon).", "melt, quench and vibrations of the glass with PET-MAD, 6 runs (110 atoms): 1,133 to 1,298 s each on 4 vCPUs (Intel Xeon).", "r²SCAN relaxation of the glass in our DFT code, 6 runs (110 atoms): 248 to 396 s each on 16 vCPUs (AMD EPYC, Intel Xeon).", "levels of the glass in our DFT code, once with HSE06 and twice with dielectric-dependent PBE0, 6 runs (110 atoms): 344 to 570 s each on 16 vCPUs (AMD EPYC).", "melt and quench of the insulator on the channel with PET-MAD, 10 runs (220 atoms): 1,293 to 3,387 s each on 16 vCPUs (AMD EPYC).", "r²SCAN relaxation of the stack in our DFT code, 10 runs (220 atoms): 102 to 489 s each on 16 vCPUs (AMD EPYC, Intel Xeon)."]}